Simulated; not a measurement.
{"formula": "C8H10Li4O13", "space_group": "C222_1", "property": "relaxed structure and formation energy", "method": {"name": "r²SCAN+rVV10", "program": "dft", "known_error": "On molecular and organic crystals with hydrogen in our tests, none with a Hubbard U, it put 14 formation energies 0.1 eV per atom below their measured enthalpies, and made volumes 5% too small, on average. Its competing phases and elements may have used any of our builds. Put on one zero, their energies agreed within 0.13 meV per atom in nine of ten, but about one magnetic run in fifty ended in another state."}, "notes": ["The hull is built from a list of measured and predicted phases of these elements, in the same method. Most of those were relaxed by a learned potential and then loosely by DFT, which in a few left the potential's cell as it was.", "The formation energy leaves out zero-point energy, which matters with so much hydrogen.", "An organic compound can lie far above the hull and still keep, since its bonds change only over high barriers.", "The groups are judged by their atoms' distances, and leave out bonds to metals.", "A label such as Li1 counts that element's sites, in the structure's order.", "The formation energy is relative to bcc Li, H₂ molecules, graphite and O₂ molecules.", "Our list of phases has no other structure of this formula, so none was compared.", "The gap in r²SCAN+rVV10 is typically 20 to 30% too narrow, by our tests."], "values": {"formation_energy_eV_per_atom": -1.167, "energy_above_hull_meV_per_atom": 118, "cohesive_energy_eV_per_atom": 4.84, "band_gap_eV": 4.98, "gap_is_direct": false, "least_direct_gap_eV": 5.11, "density_g_per_cm3": 1.81, "volume_Å3_per_atom": 8.94, "magnetic_order": "none", "covalent_groups_of_non_metals_per_formula_unit": {"C4H4O6": 2, "H2O": 1}, "dimensions_of_bonding": 3, "is_polar": false, "nearest_neighbours_Å": {"H–O": 0.99, "H–C": 1.1, "C–O": 1.26, "Li–O": 1.91}, "neighbours": {"Li1 and Li2": "4 O at 1.91 to 1.98 Å [LiO₄, with angles of 83 to 131°]", "H1, H2 and H5": "1 O at 0.99 to 1.00 Å, facing 1 O at 1.60 to 1.69 Å (O–H···O 176 to 178°)", "H3 and H4": "1 C at 1.10 Å", "C1 and C2": "2 O at 1.26 Å (125° apart) and 1 C at 1.52 Å", "C3 and C4": "1 H at 1.10 Å, 1 O at 1.41 Å and 2 C at 1.52 to 1.55 Å", "O1": "2 H at 0.99 Å (108° apart) and 2 Li at 1.98 Å (Li–O–Li 109°)", "O2, O6 and O7": "1 C at 1.26 Å and 1 Li at 1.92 to 1.95 Å", "O3": "1 C at 1.26 Å and 2 Li at 1.95 and 1.98 Å", "O4 and O5": "1 H at 0.99 to 1.00 Å, 1 C at 1.41 Å and 1 Li at 1.91 to 1.94 Å"}, "shortest_distances_of_other_pairs_Å": {"Li–Li": 3.21}, "lowest_mixture_of_other_formulas": [{"formula": "H2O", "space_group": "R-3", "share_of_atoms": 0.343, "formation_energy_eV_per_atom": -1.067, "structure_is_from": "the Materials Project"}, {"formula": "LiHCO3", "space_group": "P-1", "share_of_atoms": 0.343, "formation_energy_eV_per_atom": -1.654, "structure_is_by_analogy": true}, {"formula": "Li2CO3", "space_group": "C2/c", "share_of_atoms": 0.171, "formation_energy_eV_per_atom": -2.05, "structure_is_from": "the Materials Project"}, {"formula": "C", "share_of_atoms": 0.143}], "energy_above_that_mixture_meV_per_atom": 118}, "measured": ["Measured at 120 K: a = 5.564 Å, b = 9.301 Å and c = 24.992 Å (Yeung and Cheetham, Dalton transactions, 2014; COD 7029250). The relaxed volume is 3.2% smaller. In the measured cell, the relaxed fractional coordinates put every atom but H within 0.13 Å of its measured place, and every H within 0.22 Å. A measured place of H is often rough, above all where it was found with X-rays, which hardly see H and put it too near the atom that it is bonded to.", "Measured: volume 9.24 Å³/atom (120 K, diffraction)."], "structure": {"cell": {"a": 5.538, "b": 9.275, "c": 24.371}, "sites": [["Li", "8c", 0.1646, 0.2378, 0.3043], ["Li", "8c", 0.2562, 0.2124, 0.5327], ["H", "8c", 0.0342, 0.439, 0.9374], ["H", "8c", 0.1177, 0.4249, 0.231], ["H", "8c", 0.1358, 0.4636, 0.6638], ["H", "8c", 0.2333, 0.0911, 0.9207], ["H", "8c", 0.2796, 0.2586, 0.1619], ["C", "8c", 0.0003, 0.033, 0.6765], ["C", "8c", 0.0458, 0.0614, 0.4408], ["C", "8c", 0.1849, 0.0599, 0.1468], ["C", "8c", 0.1971, 0.0242, 0.0847], ["O", "4b", 0, 0.3618, 0.25], ["O", "8c", 0.039, 0.1669, 0.8223], ["O", "8c", 0.0626, 0.177, 0.4674], ["O", "8c", 0.125, 0.3893, 0.5599], ["O", "8c", 0.1278, 0.207, 0.1533], ["O", "8c", 0.1813, 0.0287, 0.3029], ["O", "8c", 0.2174, 0.0252, 0.5682]], "relaxed_in": "r²SCAN+rVV10", "before_relaxation": {"source": "a measured one from the Crystallography Open Database", "space_group": "C222_1", "cell": {"a": 5.564, "b": 9.301, "c": 24.992}, "sites": [["Li", "8c", 0.1672, 0.2474, 0.3049], ["Li", "8c", 0.2425, 0.2088, 0.5322], ["H", "8c", 0.036, 0.428, 0.9347], ["H", "8c", 0.101, 0.4207, 0.2343], ["H", "8c", 0.1613, 0.4467, 0.6635], ["H", "8c", 0.2422, 0.0703, 0.9177], ["H", "8c", 0.246, 0.26, 0.1608], ["C", "8c", 0.0024, 0.0236, 0.6757], ["C", "8c", 0.0349, 0.0665, 0.4408], ["C", "8c", 0.1816, 0.0688, 0.1467], ["C", "8c", 0.203, 0.0317, 0.0869], ["O", "4b", 0, 0.3675, 0.25], ["O", "8c", 0.0383, 0.1567, 0.8228], ["O", "8c", 0.0468, 0.1799, 0.4683], ["O", "8c", 0.1163, 0.3816, 0.5635], ["O", "8c", 0.1206, 0.2164, 0.1522], ["O", "8c", 0.1828, 0.0371, 0.304], ["O", "8c", 0.2051, 0.0203, 0.5672]]}}, "notes_on_the_results": {"notes": ["DFT reaches this structure both by itself and after a learned potential has taken the relaxation's first steps. No distortion of lower symmetry was looked for, except any that an order of spins or orbitals brings, so the crystal may be unstable against one.", "Through its 4 O, Li1 shares a corner with 1 Li (Li–O–Li 109°). Through its 4 O, Li2 shares corners with 2 Li (Li–O–Li 113°). That count leaves out C.", "No moments survive from a start with parallel spins.", "The band gap is indirect, from the zone-boundary point k = (0.5, 0.5, 0) to the zone-boundary point k = (0, 1, 0). The least direct gap lies at the zone-boundary point k = (0.5, 0.5, 0). Here k is in the reciprocal axes of the conventional cell."]}, "run_times": {"relaxation_and_ground_state": ["The learned potential PET-MAD, first guess at the structure, which DFT may not use (70 atoms): 29 s on 4 vCPUs (AMD EPYC).", "r²SCAN+rVV10 single point, 3 runs (70 atoms): from 22 s (21 k-points, spin-polarised) to 24 s (60 k-points) on 16 vCPUs (AMD EPYC), summing to 70 s.", "r²SCAN+rVV10 relaxation, 2 runs (70 atoms): 25 s (15 k-points, 9 steps) and 32 s (21 k-points, 10 steps) on 16 vCPUs (AMD EPYC).", "r²SCAN+rVV10 single point with band energies, 2 runs (70 atoms, 21 k-points): 25 s (bands at 26 k-points) and 37 s (bands at 47 k-points) on 16 vCPUs (AMD EPYC).", "Together these used 52 vCPU-minutes."]}}